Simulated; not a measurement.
{"formula": "Hf2S3", "space_group": "Cc", "property": "relaxed structure and formation energy", "method": {"name": "r²SCAN", "program": "dft", "known_error": "On compounds other than oxides and halides in our tests, it missed measured formation enthalpies by 0.06 eV per atom and volumes by 1.6% on average. Its competing phases and elements may have used any of our builds. Put on one zero, their energies agreed within 0.13 meV per atom in nine of ten, but about one magnetic run in fifty ended in another state."}, "notes": ["A learned potential took the relaxation's first steps, and DFT finished it. No distortion of lower symmetry was looked for, except any that an order of spins or orbitals brings, so the crystal may be unstable against one.", "The values with spin–orbit coupling rest on a further run, with no atom moved. All the others leave it out.", "The hull is built from a list of measured and predicted phases of these elements, in the same method. Most of those were relaxed by a learned potential and then loosely by DFT, which in a few left the potential's cell as it was.", "In our tests the cohesive energies of 22 transition metals missed by 0.4 eV per atom on average, and a compound carries its elements' errors in proportion.", "The states at the Fermi level are averaged over about 0.1 eV.", "A label such as Hf1 counts that element's sites, in the structure's order.", "The formation energy is relative to hcp Hf and orthorhombic S₈."], "caution": "Some of these results are doubtful; see the notes after them.", "structure": {"cell": {"a": 10.721, "b": 6.182, "c": 12.546, "beta": 106.37}, "sites": [["Hf", "4a", 0, 0.0844, 0], ["Hf", "4a", 0.0916, 0.0839, 0.2708], ["Hf", "4a", 0.1708, 0.4206, 0.5049], ["Hf", "4a", 0.3439, 0.0884, 0.0058], ["S", "4a", 0.0484, 0.4125, 0.1335], ["S", "4a", 0.132, 0.2579, 0.8782], ["S", "4a", 0.2104, 0.0806, 0.6277], ["S", "4a", 0.2984, 0.2501, 0.3782], ["S", "4a", 0.3824, 0.4185, 0.1339], ["S", "4a", 0.458, 0.2424, 0.8764]], "relaxed_in": "r²SCAN", "before_relaxation": {"source": "a guess, made by putting other elements into another crystal's structure, and relaxing or resizing it with learned potentials", "space_group": "Cc", "cell": {"a": 10.702, "b": 6.173, "c": 12.536, "beta": 106.46}, "sites": [["Hf", "4a", 0, 0.0806, 0], ["Hf", "4a", 0.087, 0.0833, 0.2736], ["Hf", "4a", 0.1664, 0.418, 0.5074], ["Hf", "4a", 0.3336, 0.0832, 0.0075], ["S", "4a", 0.0421, 0.4101, 0.1334], ["S", "4a", 0.1271, 0.2616, 0.8781], ["S", "4a", 0.2068, 0.0821, 0.6341], ["S", "4a", 0.2939, 0.2539, 0.3795], ["S", "4a", 0.3783, 0.4188, 0.1334], ["S", "4a", 0.4525, 0.2379, 0.8785]]}}, "values": {"formation_energy_eV_per_atom": -1.762, "energy_above_hull_meV_per_atom": 3, "cohesive_energy_eV_per_atom": 6.08, "band_gap_eV": 0.0, "states_at_fermi_level_per_eV_per_atom": 0.42, "unenhanced_sommerfeld_coefficient_mJ_per_K2_per_mol_of_atoms": 0.99, "density_g_per_cm3": 7.55, "volume_Å3_per_atom": 19.94, "magnetic_order": "none", "formation_energy_with_spin_orbit_eV_per_atom": -1.758, "band_gap_with_spin_orbit_eV": 0.0, "states_at_fermi_level_with_spin_orbit_per_eV_per_atom": 0.42, "dimensions_of_bonding": 3, "is_polar": true, "nearest_neighbours_Å": {"Hf–S": 2.46}, "neighbours": {"Hf1 and Hf2": "6 S at 2.46 to 2.68 Å and 1 Hf at 3.26 Å [HfS₆ octahedron, angles 83 to 97°]", "Hf3 and Hf4": "6 S at 2.48 to 2.60 Å [HfS₆ octahedron, angles 87 to 95°]", "S1, S3 and S5": "4 Hf at 2.56 to 2.68 Å", "S2, S4 and S6": "4 Hf at 2.46 to 2.60 Å"}, "lowest_mixture_of_other_formulas": [{"formula": "Hf5S8", "space_group": "R-3m", "share_of_atoms": 0.867, "formation_energy_eV_per_atom": -1.776, "structure_is_by_analogy": true}, {"formula": "HfS", "space_group": "P-6m2", "share_of_atoms": 0.133, "formation_energy_eV_per_atom": -1.689, "structure_is_from": "the Materials Project"}], "energy_above_that_mixture_meV_per_atom": 3}, "notes_on_the_results": {"notes": ["Through its 6 S, Hf1 shares a face with 1 Hf, edges with 7 Hf, and a corner with 1 Hf (Hf–S–Hf 175°). Through its 6 S, Hf2 shares a face with 1 Hf, edges with 3 Hf, and corners with 9 Hf (Hf–S–Hf 133 to 175°). Through their 6 S, Hf3 and Hf4 each share edges with 7 Hf, and corners with 4 Hf (Hf–S–Hf 133 to 174°).", "Another structure of this formula, one built by analogy with a form of Ti₂S₃, in space group C2/m, lies 3 meV per atom above the crystal, which counts as a tie, and has nearly the same volume.", "The relaxed crystal is itself among the listed phases, one built by analogy with a form of Hf₂Se₃.", "No lower state came from starting with parallel or opposed spins."]}, "run_times": {"relaxation_and_ground_state": ["The learned potential PET-MAD, first guess at the structure, which DFT may not use (20 atoms): 13 s on 4 vCPUs (Intel Xeon).", "r²SCAN single point (20 atoms, 30 k-points, spin-polarised): 71 s on 4 vCPUs (AMD EPYC).", "r²SCAN single point, 14 runs (20 atoms): from 17 s (100 k-points, light settings) to 67 s (100 k-points, spin-polarised, light settings) on 16 vCPUs (AMD EPYC), summing to 9.0 min.", "r²SCAN relaxation (20 atoms, 100 k-points, 7 steps): 49 s on 16 vCPUs (AMD EPYC).", "r²SCAN single point with band energies (20 atoms, 144 k-points, bands at 183 k-points): 1.9 min on 16 vCPUs (AMD EPYC).", "r²SCAN single point with density of states (20 atoms, 50 k-points, 400-point k-mesh for the density of states): 41 s on 16 vCPUs (AMD EPYC).", "r²SCAN+SOC single point with density of states (20 atoms, 50 k-points, 400-point k-mesh for the density of states): 3.1 min on 16 vCPUs (AMD EPYC).", "Together these used 4.2 vCPU-hours."]}}